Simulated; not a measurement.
{"formula": "CsGeBr3", "space_group": "R3m", "property": "the band gap as a Kohn–Sham gap plus an explicit derivative discontinuity", "method": {"name": "the GLLB-SC potential, starting from the crystal as relaxed in r²SCAN+rVV10", "program": "GPAW 26.7.0", "run_in": "GLLB-SC", "in_general": "Kuisma and colleagues' potential (2010) models exact exchange, and jumps when an electron is added. It runs self-consistently on the ground state's structure, in any antiferromagnetic order, without spin–orbit coupling. Against measured gaps (Tran and Blaha's list, 2017), at measured cells, ours err by 0.35 eV without bias for 29 common s–p semiconductors. They average 0.8 eV too high for 19 wide-gap insulators, and 0.9 too low for four copper(I) compounds. GPAW gives the levels and the discontinuity, and our own scripts find the band edges. Any check in JDFTx uses pseudopotentials from an atomic solver of our own, since it can't read GPAW's files."}, "values": {"band_gap_in_GLLB-SC_in_eV": 1.73, "excess_of_the_least_direct_gap_over_the_band_gap_in_GLLB-SC_in_eV": 0}, "structure": {"cell": {"a": 7.827, "c": 9.849}, "sites": [["Cs", "3a", 0, 0, 0], ["Ge", "3a", 0, 0, 0.4767], ["Br", "9b", 0.1606, 0.8394, 0.3423]], "relaxed_in": "r²SCAN+rVV10", "starting_structure": "a calculated one from the Materials Project"}, "notes_on_the_results": {"notes": ["Band gap in GLLB-SC, by GPAW, on the structure that r²SCAN+rVV10 gave: 1.73 eV, direct, at the zone-boundary point k = (0, 0, 1.5). Here k is in the reciprocal axes of the conventional cell.", "The Kohn–Sham levels lie 1.26 eV apart, and the derivative discontinuity raises the empty ones by 0.47 eV.", "Band gap in r²SCAN+rVV10 itself, by our DFT code in the ground state: 1.20 eV, direct, at the zone-boundary point k = (0, 0, 1.5)."]}, "run_times": {"this_calculation": ["GPAW, GLLB-SC ground state and band-edge search (5 atoms, 54 k-points): 33 s on 16 vCPUs (AMD EPYC)."]}}